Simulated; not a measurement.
{"step": "H in the O vacancy + H on a nearby anion → the vacancy + H₂, in a cell of charge +2", "site": "a vacancy of O", "place": "2.1 Å into the amorphous InGaZnO₄ from interface 2, amorphous InGaZnO₄ over amorphous SiO₂", "stack": "amorphous SiO₂ on amorphous InGaZnO₄ (model 2)", "series": ["the reactions of one O vacancy (at O68, a vacancy of O) in a stack of amorphous SiO₂ on amorphous InGaZnO₄ (model 2), by the reagent", "the step H in the O vacancy + H on a nearby anion → the vacancy + H₂, in a cell of charge +2, at the O vacancy of amorphous InGaZnO₄ in a stack of amorphous SiO₂ on amorphous InGaZnO₄ (model 2), by its depth at interface 2, amorphous InGaZnO₄ over amorphous SiO₂"], "model": "The clean cell has 245 atoms and is 11.0 × 11.0 Å in the plane. It repeats 14 Å of amorphous InGaZnO₄ and 13 Å of amorphous SiO₂, with no vacuum. The periodic stack has 14 Å of amorphous InGaZnO₄ and 13 Å of amorphous SiO₂, with two abrupt interfaces and no hydrogen. Both glasses were melted and quenched together, with walls to keep their cations from mixing, on the learned potential NEP89, and then annealed on the learned potential PET-MAD, while a restraint kept the layers from polarising along the normal. This one was chosen from 8 that r²SCAN relaxed, by their energies, gaps, built-in fields and odd coordinations. r²SCAN aged it by keeping whichever of 280 local disturbances lowered it, and relaxed its atoms and its period at a fixed area. It is one model of many possible local structures.", "method": "Plane-wave PAW DFT in our DFT code, with waves that fade out about a cutoff of 510 eV and end at 561, the one k-point (¼, ¼, ¼) and 0.01 eV of Gaussian smearing. A model of springs sketched routes for this step, with its possible partners and the sides from which they meet. A learned potential followed those, and proposed 4 routes. The meta-GGA r²SCAN took a single point at each one's top, and relaxed the ends of the lowest 3, with all atoms free in a fixed lattice. It ran a climbing-image nudged elastic band of five inner images on 2 of them, and the one with about the lowest top is given, with a preference for the named bonds and for low ends. The screened hybrid HSE06 then relaxed that route's ends and band again. The values in the double range-separated hybrid HISS are single points on HSE06's structures. A charge's periodic images are removed by this study's own solution of Komsa and Pasquarello's model for layered dielectrics. A band edge is the bulk's in the same functional, lined up by the potential in its layer. Every functional's start, top and end were solved with a search for lower electronic states. This is one step at one site of one model, and another mechanism can be lower. The energies have no vibrations, tunnelling or temperature.", "known_errors": "Against 10 measured activation energies of H₂'s reaction with dangling bonds and of the H's loss, with zero-point terms, HSE06 was 0.35 eV off on average (16% of their size). That missed our marks, but beat predicting no change between like cases. The others' mean misses were: HISS 0.36 eV (17%), r²SCAN 0.39 eV (18%). At the Si and Ge of a channel, its barriers counted from H₂ in the gas were on average 0.33 eV too low (21%), and its energies to free an H atom 0.48 eV too high (18%). Some of the measured barriers count from H₂ dissolved in the oxide, which could move that first error by 0.1 eV (6%) either way. Those are all in Si, SiGe, SiC or SiO₂, and no other material's, passivant's or step's energy was checked. In 162 cases drawn at random, a wider search from another seed found a top over 0.1 eV lower in r²SCAN for 11, by up to 1.05 eV (65% of its barrier). In 124 cases, VASP's r²SCAN barrier on the same structures differed by 0.01 eV on average (0.9%).", "notes": ["In HSE06 the program warned that an end may lie above its minimum, which would make the barrier from it too low.", "The two paths differ in whether In31–H246, Zn47–O103, Zn53–O139, Zn53–H246, Ga9–O103 and In31–O198 change, so some of the functionals' spread may come from that."], "conventions": "The reaction energy is the end's less the start's. Each is this route's own local minimum, with the reactants or the products side by side, and their lowest form can lie well under it. Atoms keep their numbers in the clean stack, but for added ones and the site's own H, which follow those, and z runs across the layers. Each near atom is given in one periodic image, so a bond may cross the cell's edge. An IAO charge is an atom's charge in our DFT code's intrinsic atomic orbitals. This thin cell's gap is wider than the bulk's, so it can hold a carrier on atoms that it would leave in a thick layer.", "bonds_in_HSE06": {"broken": ["In31–H246", "Zn47–O103", "Zn53–O139", "O227–H247"], "formed": ["Ga9–O103", "In31–O198", "H246–H247"]}, "barrier_eV": {"HSE06": 1.1, "HISS": 1.13, "r²SCAN": 0.91}, "reverse_barrier_eV": {"HSE06": 0.07, "HISS": 0.09, "r²SCAN": 0.04}, "reaction_energy_eV": {"HSE06": 1.03, "HISS": 1.04, "r²SCAN": 0.87}, "agreement_of_the_functionals": {"spread_of_the_barrier": "0.22 eV, or 20% of HSE06's barrier", "all_give_the_reaction_energy_one_sign": true}, "paths": {"HSE06": {"distance_along_it_angstrom": [0.0, 0.69, 1.42, 2.1, 2.76, 3.45, 4.47], "uncorrected_energy_eV": [0.0, 0.03, 0.07, 0.18, 0.38, 1.05, 0.99], "lengths_angstrom": {"Ga2–H246": [2.89, 2.88, 2.88, 2.92, 2.96, 2.92, 2.8], "Ga9–O103": [2.59, 2.35, 2.12, 2.08, 2.05, 2.05, 2.06], "In31–O198": [2.87, 2.82, 2.74, 2.65, 2.56, 2.46, 2.46], "In31–H246": [1.93, 1.93, 1.96, 1.94, 1.92, 2.14, 2.54], "In39–H246": [2.32, 2.47, 2.61, 2.69, 2.71, 2.86, 2.57], "Zn47–O103": [2.14, 2.33, 2.8, 2.89, 2.97, 2.99, 2.96], "Zn53–O139": [2.13, 2.17, 2.26, 2.66, 3.03, 3.19, 3.15], "Zn53–H246": [2.51, 2.36, 2.18, 2.33, 2.65, 2.6, 2.57], "O227–H247": [0.96, 0.96, 0.96, 0.96, 0.98, 1.48, 1.95], "H246–H247": [2.48, 2.34, 2.22, 1.89, 1.53, 0.86, 0.77]}}, "r²SCAN": {"distance_along_it_angstrom": [0.0, 0.12, 0.89, 1.47, 1.9, 2.37, 3.05], "uncorrected_energy_eV": [0.0, 0.0, 0.13, 0.29, 0.52, 0.91, 0.87], "lengths_angstrom": {"In31–H246": [2.18, 2.26, 2.01, 1.91, 1.98, 2.15, 2.48], "In39–H246": [2.76, 2.72, 2.7, 2.69, 2.75, 2.81, 2.54], "Zn53–H246": [1.78, 1.77, 2.17, 2.59, 2.66, 2.61, 2.6], "O227–H247": [0.97, 0.97, 0.96, 0.98, 1.03, 1.5, 1.93], "H246–H247": [2.37, 2.39, 1.89, 1.6, 1.28, 0.85, 0.77]}}}, "hydrogen's_vibrations_in_r²SCAN": {"moving_atoms_with_all_others_held": ["H246", "H247"], "harmonic_modes_per_cm": {"start": [711, 738, 772, 878, 1062, 3562], "top": ["218i", 477, 770, 1051, 1321, 2675], "end": [304, 397, 542, 642, 951, 3878]}, "zero_point_energy_to_add_eV": {"barrier": {"H": -0.089, "D": -0.063}, "reverse_barrier": {"H": -0.026, "D": -0.018}, "reaction_energy": {"H": -0.063, "D": -0.044}}}, "rates": {"about": "Estimates as (kT/h) exp(−barrier/kT), with any zero-point term above, and with no entropy or tunnelling. They are for atoms that already lie as at that end, so the supply of a reactant isn't in them. A barrier under 0.15 eV has none, nor has a path with no top between its ends, or an end that is held or that lies over a dip. The isotope ratio is from the harmonic partition functions of the modes above. An error of 0.1 eV is a factor of 18 at 125 °C, and of 6 at 400 °C.", "forward at 125 °C": {"log10_per_second": {"HSE06": 0.1, "HISS": -0.3, "r²SCAN": 2.5}, "spread_in_decades": 2.8, "rate_over_that_with_D_for_every_moving_H": 2.3}, "forward at 400 °C": {"log10_per_second": {"HSE06": 5.6, "HISS": 5.4, "r²SCAN": 7.0}, "spread_in_decades": 1.6, "rate_over_that_with_D_for_every_moving_H": 1.8}}, "electrons_in_HSE06": {"gap of amorphous InGaZnO₄, eV": 2.62, "start": {"iao_charges": {"H246": -0.29, "H247": 0.37, "Ga2": 1.05, "Zn53": 1.53, "In31": 1.14, "In39": 1.2, "O227": -0.86}, "localised orbitals over the valence edge of amorphous InGaZnO₄": [{"eV": 5.22, "spin": "both", "filling": 0.0, "largest_shares": {"In31": 0.08, "H246": 0.07, "In39": 0.05, "O124": 0.03}}]}, "top": {"iao_charges": {"H246": -0.16, "H247": 0.17, "Ga2": 1.04, "Zn53": 1.51, "In31": 1.28, "In39": 1.23, "O227": -0.96}, "localised orbitals over the valence edge of amorphous InGaZnO₄": [{"eV": 5.16, "spin": "both", "filling": 0.0, "largest_shares": {"In31": 0.1, "H246": 0.06, "O124": 0.04, "Zn53": 0.03}}]}, "end": {"iao_charges": {"H246": -0.05, "H247": 0.08, "Ga2": 1.05, "Zn53": 1.51, "In31": 1.32, "In39": 1.23, "O227": -1.01}}}, "ends_in_HSE06": {"start": [{"atom": "H246", "bonds_angstrom": {"In31": 1.934}}, {"atom": "H247", "bonds_angstrom": {"O227": 0.964}}, {"atom": "Ga2", "bonds_angstrom": {"O73": 1.85, "O133": 1.915, "O225": 2.037, "O84": 2.054, "O231": 2.064}}, {"atom": "Zn53", "bonds_angstrom": {"O135": 1.92, "O227": 1.976, "O73": 2.07, "O139": 2.127}, "bond_angles_degrees": [88.9, 94.7, 100.9, 108.6, 110.6, 141.3]}, {"atom": "In31", "bonds_angstrom": {"H246": 1.934, "O100": 1.992, "O101": 2.084, "O217": 2.111, "O124": 2.158}}, {"atom": "In39", "bonds_angstrom": {"O70": 2.046, "O236": 2.078, "O231": 2.149, "O84": 2.235, "O101": 2.242}}, {"atom": "O227", "bonds_angstrom": {"H247": 0.964, "Zn53": 1.976, "In22": 2.255, "In35": 2.399}, "bond_angles_degrees": [96.1, 97.4, 99.2, 111.6, 116.9, 129.5]}], "end": [{"atom": "H246", "bonds_angstrom": {"H247": 0.767}}, {"atom": "H247", "bonds_angstrom": {"H246": 0.767}}, {"atom": "Ga2", "bonds_angstrom": {"O73": 1.858, "O133": 1.906, "O225": 2.009, "O84": 2.026, "O231": 2.08}}, {"atom": "Zn53", "bonds_angstrom": {"O227": 1.839, "O135": 1.86, "O73": 1.937}, "bond_angles_degrees": [100.5, 117.6, 134.2]}, {"atom": "In31", "bonds_angstrom": {"O100": 1.978, "O101": 2.086, "O217": 2.104, "O124": 2.107, "O198": 2.46}}, {"atom": "In39", "bonds_angstrom": {"O70": 2.021, "O236": 2.055, "O231": 2.131, "O84": 2.225, "O101": 2.327}}, {"atom": "O227", "bonds_angstrom": {"Zn53": 1.839, "In35": 2.106, "In22": 2.146}, "bond_angles_degrees": [104.1, 112.2, 114.1]}]}, "near_atoms_in_HSE06_angstrom": {"start": {"H247": [0.21, 0.89, -0.67], "H246": [-0.33, -1.38, 0.17], "O227": [0.78, 1.23, 0.02], "Zn53": [1.76, -0.21, 0.95], "In31": [-1.08, -1.32, -1.61], "O217": [-2.44, 0.1, -0.84], "O225": [-1.57, 1.16, 1.91], "O124": [0.99, -1.68, -2.11], "O198": [-0.83, 1.46, -2.28], "In35": [-0.76, 2.85, 0.91], "Ga2": [-0.78, -0.46, 2.87], "O73": [1.02, -0.02, 2.87], "Si141": [-2.33, 1.49, -1.66], "In22": [1.99, 2.59, -1.31], "Zn43": [1.33, -3.1, -0.81], "O101": [-2.1, -3.0, -0.89], "O92": [3.29, 0.73, -1.45], "O231": [-2.42, -1.45, 2.1], "O84": [-0.15, -2.41, 2.95], "In39": [-1.4, -3.13, 1.24], "O139": [2.41, -2.22, 0.67], "O135": [3.46, 0.41, 1.58], "O236": [0.14, -4.19, 0.32], "O209": [0.56, 3.92, -0.36], "In26": [1.87, -2.76, 2.62], "O100": [-1.71, -1.05, -3.48], "O81": [3.41, 2.75, 0.45], "O133": [-2.03, 0.1, 4.21], "Zn51": [-2.2, 2.2, 3.69], "Ga14": [3.55, 2.12, 2.32], "Ga10": [-3.39, -1.41, 3.84], "Zn47": [-3.73, 4.02, -0.83], "O70": [-2.69, -4.43, 2.16], "O109": [0.33, -1.1, 5.56], "Ga9": [4.23, 4.3, -0.07], "O103": [-5.26, 2.61, -1.32]}, "top, those over 0.1 Å from the start": {"H247": [0.0, 0.0, 0.0], "H246": [-0.22, -0.82, 0.09], "O227": [0.59, 1.36, 0.11], "Zn53": [1.61, 0.49, 1.39], "In31": [-1.15, -1.0, -1.83], "O217": [-2.53, 0.23, -0.77], "O225": [-1.68, 1.14, 1.95], "O124": [0.85, -1.63, -2.14], "O198": [-1.02, 1.4, -2.37], "Ga2": [-0.86, -0.41, 2.92], "O73": [0.85, 0.3, 3.14], "Si141": [-2.44, 1.62, -1.62], "In22": [1.83, 2.53, -1.27], "Zn43": [1.49, -2.95, -0.8], "O101": [-1.98, -2.66, -0.86], "O92": [3.12, 0.67, -1.46], "O84": [-0.06, -2.25, 2.81], "O139": [2.73, -2.41, 0.63], "O135": [3.43, 0.38, 1.71], "O236": [0.26, -4.02, 0.38], "O209": [0.56, 4.03, -0.35], "In26": [1.89, -2.85, 2.47], "O100": [-1.89, -0.97, -3.67], "O81": [3.34, 2.65, 0.51], "O133": [-2.12, 0.06, 4.27], "Ga14": [3.66, 2.14, 2.35], "Zn47": [-3.38, 4.43, -0.54], "Ga9": [4.35, 4.04, -0.23], "O103": [-5.62, 2.58, -1.24]}, "end, those over 0.1 Å from the start": {"H247": [-0.09, -0.43, 0.21], "H246": [-0.1, -1.18, 0.34], "O227": [0.62, 1.38, 0.08], "Zn53": [1.62, 0.47, 1.31], "In31": [-1.2, -1.04, -1.94], "O217": [-2.42, 0.2, -0.77], "O225": [-1.66, 1.12, 1.95], "O124": [0.82, -1.62, -2.13], "O198": [-1.0, 1.37, -2.42], "O73": [0.88, 0.24, 3.09], "Si141": [-2.39, 1.6, -1.62], "In22": [1.83, 2.52, -1.28], "Zn43": [1.49, -2.96, -0.81], "O101": [-1.96, -2.66, -0.88], "O92": [3.15, 0.67, -1.45], "O84": [-0.06, -2.29, 2.87], "O139": [2.71, -2.4, 0.63], "O135": [3.44, 0.38, 1.69], "O236": [0.25, -4.01, 0.38], "O209": [0.58, 4.06, -0.36], "In26": [1.91, -2.85, 2.48], "O100": [-1.91, -0.97, -3.79], "O81": [3.36, 2.66, 0.51], "O133": [-2.11, 0.06, 4.27], "Zn47": [-3.37, 4.4, -0.52], "Ga9": [4.36, 4.05, -0.23], "O103": [-5.6, 2.59, -1.24]}}, "other_routes_in_r²SCAN": ["Its top lies 0.08 eV over the given one's."], "run_times": ["r²SCAN relaxation in our DFT code (245 atoms): 64 s on 16 vCPUs (AMD EPYC).", "r²SCAN single point with a search for lower states in our DFT code, 4 runs (245 to 246 atoms): 119 to 283 s each on 16 vCPUs (AMD EPYC, Intel Xeon).", "sketches of the reaction's routes from a model of springs: 3 s on 2 vCPUs (Intel Xeon).", "searches for saddles and their ends with a learned potential, and not DFT (246 atoms): 56 s on one shared H100.", "r²SCAN single point in our DFT code, 4 runs (246 atoms): 41 to 91 s each on 16 vCPUs (AMD EPYC, Intel Xeon).", "r²SCAN relaxation of a reaction's end in our DFT code, 6 runs (246 atoms): 86 to 437 s each on 16 vCPUs (AMD EPYC, Intel Xeon).", "r²SCAN elastic band in our DFT code, 2 runs (246 atoms): 728 to 2,064 s each on 16 vCPUs (AMD EPYC, Intel Xeon).", "HSE06 relaxation in our DFT code (245 atoms): 499 s on 16 vCPUs (AMD EPYC).", "HSE06 single point with a search for lower states in our DFT code, 4 runs (245 to 246 atoms): 34 to 36 s each on one H200.", "HSE06 relaxation of a reaction's end in our DFT code, 2 runs (246 atoms): 23 to 30 s each on one H200.", "HSE06 elastic band in our DFT code (246 atoms): 112 s on one H200.", "HISS single point with a search for lower states in our DFT code, 4 runs (245 to 246 atoms): 61 to 65 s each on one H200.", "r²SCAN displacements of hydrogen in our DFT code, 3 runs (246 atoms): 246 to 460 s each on 16 vCPUs (AMD EPYC, Intel Xeon)."]}